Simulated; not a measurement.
{"formula": "MnCu6Zn", "space_group": "P-6m2", "property": "altermagnetism and spin splitting", "method": {"name": "r²SCAN", "program": "dft", "known_error": "Its classing of a given order agreed with a second analysis for all 137 antiferromagnets in our tests, so it is as sure as the calculated order and structure."}, "notes": ["These values belong to the calculated collinear order, which may well not be the real one, and another order would have others.", "The remaining notes are on the crystal's structure and ground state.", "r²SCAN can give a metal moments that are too large, or that the real one lacks, and can choose the wrong order."], "caution": "The crystal's structure or ground state is in some doubt; see the notes after the results.", "values": {"is_altermagnet": false, "largest_spin_moment_within_a_sphere_μB": 3.94}, "structure": {"cell": {"a": 5.156, "c": 4.216}, "sites": [["Mn", "1a", 0, 0, 0], ["Cu", "3j", 0.5015, 0.4985, 0], ["Cu", "3k", 0.8307, 0.1693, 0.5], ["Zn", "1d", "1/3", "2/3", 0.5]], "relaxed_in": "r²SCAN", "starting_structure": "a calculated one from the Alexandria database"}, "ground_state": {"method": "r²SCAN", "program": "dft", "energy_above_hull_meV_per_atom": 30, "magnetic_order": "antiferromagnetic"}, "notes_on_the_results": {"notes": ["In the calculated order, spins are parallel out to 4.22 Å, and opposed in 2/3 of the Mn–Mn pairs at 5.16 Å and in 2/3 at 6.66 Å. The real crystal's pattern can be another.", "It isn't an altermagnet, since a translation takes one spin's atoms to the other's, which makes the two spins' bands the same at every k-point. None of the orders that were searched is one.", "The remaining notes are on the crystal's structure and ground state.", "A non-collinear magnetic order, of which none was calculated, is likely to be lower."]}}